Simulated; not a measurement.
{"formula": "Cs2NaFeCl6", "space_group": "Fm-3m", "property": "relaxed structure and ground state", "method": {"name": "vdW-DF-cx", "program": "VASP 6.6.1", "in_general": "The crystal is relaxed with density functional theory in VASP, a plane-wave PAW code, using vdW-DF-cx, a nonlocal van der Waals functional, with spin. DFT starts from a learned potential's guess (PET-MAD or PET-OMat) where that lies near the starting structure, and from the starting structure too where the guess goes far. A few collinear magnetic orders are tried wherever a moment survives, and the relaxation keeps the starting symmetry unless such an order lowers it. All this is at 0 K, for perfectly ordered crystals, without zero-point energy, spin–orbit coupling or a Hubbard U. VASP gives the energies, forces and stresses, and our own optimiser moves the atoms and the cell, with the stress corrected for the finite cutoff.", "caveats": ["This functional's exchange is a GGA's, which makes a magnetic insulator's gap far too narrow, or closes it. In our test rev-vdW-DF2 gave NiCl₂ 1.0 eV, where HSE06 gave 4.2."]}, "notes": ["This functional's exchange is a GGA's, which makes a magnetic insulator's gap far too narrow, or closes it. In our test rev-vdW-DF2 gave NiCl₂ 1.0 eV, where HSE06 gave 4.2."], "structure": {"cell": {"a": 10.3}, "sites": [["Cs", "8c", 0.25, 0.25, 0.25], ["Na", "4a", 0, 0, 0], ["Fe", "4b", 0.5, 0.5, 0.5], ["Cl", "24e", 0.2677, 0, 0]], "relaxed_in": "vdW-DF-cx", "starting_structure": "a measured one from the Crystallography Open Database", "before_relaxation": {"space_group": "Fm-3m", "cell": {"a": 10.34}, "sites": [["Cs", "8c", 0.25, 0.25, 0.25], ["Na", "4a", 0, 0, 0], ["Fe", "4b", 0.5, 0.5, 0.5], ["Cl", "24e", 0.2696, 0, 0]]}}, "values": {"volume_Å3_per_atom": 27.31, "density_g_per_cm3": 3.39, "formation_energy_eV_per_atom": -1.684, "band_gap_eV": 0.78, "least_direct_gap_eV": 0.78, "magnetic_order": "antiferromagnetic", "net_spin_moment_μB_per_formula_unit": 0.0, "largest_atomic_spin_moment_μB": 3.84}, "measured": ["Measured at 300 K: a = 10.340 Å (Wei et al., Journal of Materials Chemistry C, 2017; COD 7236989). The relaxed volume is 1.2% smaller. In the measured cell, the relaxed fractional coordinates put every atom within 0.02 Å of its measured place."], "notes_on_the_results": {"notes": ["Relaxed Cs₂NaFeCl₆: space group Fm-3m, 10 atoms in the primitive cell, 27.31 Å³ per atom, 3.39 g/cm³", "Neighbours: Cs has 12 Cl at 3.65 Å [CsCl₁₂ cuboctahedron]. Na has 6 Cl at 2.76 Å [NaCl₆ octahedron]. Fe has 6 Cl at 2.39 Å [FeCl₆ octahedron]. Cl has 1 Fe at 2.39 Å, 1 Na at 2.76 Å and 4 Cs at 3.65 Å.", "Formation energy: −1.684 eV per atom, from bcc Cs (space group Im-3m), bcc Na (space group Im-3m), ferromagnetic bcc Fe (space group Im-3m) and Cl₂ molecules.", "Magnetism: antiferromagnetic, with no net moment. Spins are opposed in 2/3 of the Fe–Fe pairs at 7.28 Å and in none at 10.30 Å. The spins form alternating (100) layers, 5.1 Å apart. The moments within atomic spheres, whose radii are about 0.4 of each atom's shortest bond and so grow with it, are Fe ±3.84, Cl ±0.12 μB. With these spins parallel, the net moment is 5.00 μB per formula unit, which counts the spin outside the spheres too.", "This is the lowest state found from four collinear starts. On the structure relaxed from parallel spins, rougher runs with fewer k-points give the states these energies in meV per Fe, by the share of Fe–Fe pairs that are opposed: this order (2/3 at 7.28 Å), −10.1; half at 7.28 Å, −7.7; parallel, 0; no moments, +1295. With the full k-points, and relaxed only where that promised a gain, this state lies 10.0 meV per Fe below parallel spins. Relaxing this order promised next to no gain, so its structure is the one to which the parallel start relaxed. In the list, the state at +1295 is a metal.", "Band gap (vdW-DF-cx): 0.78 eV, direct. That is in the zone of the magnetic cell, which is twice as large as the crystal's primitive cell and folds its bands."]}, "run_times": {"this_calculation": ["VASP, vdW-DF-cx single point, 5 runs (10 atoms): from 27 s (3×3×3 k-mesh, light settings) to 73 s (4×4×4 k-mesh, spin-polarised) on 16 vCPUs, summing to 3.7 min.", "VASP, vdW-DF-cx single point, 3 runs (20 atoms, 32 k-points, spin-polarised): from 2.1 min (light settings) to 2.4 min on 32 vCPUs (AMD EPYC), summing to 6.9 min.", "The learned potential PET-OMat, finite-difference Hessian to precondition DFT's relaxation (10 atoms): 11 s on 4 vCPUs (AMD EPYC).", "VASP, vdW-DF-cx relaxation (10 atoms, 4×4×4 k-mesh, spin-polarised, 4 steps): 3.8 min on 16 vCPUs (Intel Xeon).", "VASP, vdW-DF-cx single point with band energies (20 atoms, 32 k-points, bands at 61 k-points, spin-polarised): 21 min on 32 vCPUs (Intel Xeon).", "Together these used 17 vCPU-hours."]}}